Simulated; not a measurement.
{"formula": "Nd2Co3Ge5", "space_group": "Ibam", "property": "orbital make-up of the electronic states", "method": {"name": "r²SCAN, with Löwdin's projections of the states", "program": "our DFT code", "known_error": "In our tests on 61 crystals, our DFT code and VASP agreed within 0.05 eV on a centre and 1 point on a share nine times in ten, but another choice of orbitals often changes a share by 10 to 60% of itself, and typically moves a centre by 0.1 eV, or by 0.3 for an early metal's d and 0.7 for a metal's p."}, "notes": ["Our DFT code projects the states on free atoms' orbitals, made orthogonal by Löwdin's method, and our own script averages over energy, so counts and shares are approximate.", "A shell's centre is the mean energy of the middle 80% of its filled states, over all its element's atoms, and its marks are the means around their 10% and 90% points. Its count includes its share of the bonds, so a formally empty shell has one too.", "Energies are from the Fermi level, and states are counted down to −12 eV, or −17 for Nd 5d, Ge 4s and Ge 4p. A shell may have gaps between its marks, so its centre is a mean and needn't be a level. Weight in a distant band can pull a mark far out, and the centre too.", "Densities of states are of both spins, and are converged to about 5%, except beside narrow peaks and in dips. Those at the Fermi level are averaged over about 0.1 eV, so beside a steep edge they take in its tail.", "The rest of the states lies in shells that aren't named, such as most elements' outer s, or in no orbital, as between the atoms. Most metals' empty p shells aren't projected on, so their neighbours' counts and shares take in part of that weight.", "The d shell of Nd is wide enough to take in part of the neighbours' states, so its weight in the filled states and at the Fermi level can be too high.", "The remaining notes are on the crystal's structure and ground state.", "Nd is calculated as trivalent, with its 4f electrons held in the core, so their moment and levels are left out. Its PAW file is pslibrary's, regenerated with an added f projector that was set by agreement with VASP.", "r²SCAN puts the magnetic metals Cr, Fe and Co too low in energy beside many of their compounds, so one that has been made can seem unstable, most of all where that element is among its competing phases.", "r²SCAN can give a metal moments that are too large, or that the real one lacks, and can choose the wrong order."], "caution": "The crystal's structure or ground state is in some doubt; see the notes after the results.", "structure": {"cell": {"a": 9.72, "b": 11.806, "c": 5.888}, "sites": [["Nd", "8j", 0.2383, 0.367, 0], ["Co", "4a", 0, 0, 0.25], ["Co", "8j", 0.1074, 0.6362, 0], ["Ge", "4b", 0.5, 0, 0.25], ["Ge", "8g", 0, 0.2355, 0.25], ["Ge", "8j", 0.1573, 0.0987, 0]], "relaxed_in": "r²SCAN", "starting_structure": "a calculated one from the Materials Project"}, "values": {"filled_shells": {"Nd 5d": {"electrons_per_atom": 2.4, "centre_eV": -2.84, "lower_mark_eV": -8.5, "upper_mark_eV": -0.5}, "Co 3d": {"electrons_per_atom": 8.0, "centre_eV": -1.6, "lower_mark_eV": -3.3, "upper_mark_eV": -0.6}, "Ge 4s": {"electrons_per_atom": 1.4, "centre_eV": -8.82, "lower_mark_eV": -11.3, "upper_mark_eV": -4.5}, "Ge 4p": {"electrons_per_atom": 2.8, "centre_eV": -3.33, "lower_mark_eV": -7.2, "upper_mark_eV": -1.0}}, "states_at_the_fermi_level_per_eV_per_atom": 0.51, "mean_states_per_eV_per_atom_in_ranges_from_the_fermi_level": {"−1.5 to 0 eV": 1.15, "−0.3 to 0 eV": 0.56, "0 to 0.3 eV": 0.37, "0 to 1.5 eV": 0.34}, "shares_at_the_fermi_level_percent": {"Co 3d": 48, "Ge 4p": 24, "Nd 5d": 20, "Ge 4s": 3, "the rest": 5}, "states_at_the_fermi_level_per_eV_per_atom_of_its_element": {"Nd 5d": 0.51, "Co 3d": 0.82, "Ge 4s": 0.027, "Ge 4p": 0.25}}, "ground_state": {"method": "r²SCAN", "program": "our DFT code", "energy_above_hull_meV_per_atom": 5, "magnetic_order_without_4f_moments": "ferromagnetic", "kind_of_order_is_decided_in_this_method": false}, "notes_on_the_results": {"notes": ["Within 1.5 eV of the Fermi level the density of states, per eV and atom and averaged over about 0.1 eV, is highest (1.92) at −1.25 eV. It stays above half of that from −2.08 to −0.63 eV, which reaches beyond those 1.5 eV. Within 1.5 eV of the Fermi level it is lowest (0.26) at +0.35 eV.", "The remaining notes are on the crystal's structure and ground state.", "The crystal's relaxation began in space group C2/c with 20 atoms in the primitive cell, and ended within 0.03 Å of the higher symmetry of space group Ibam.", "The magnetic order is undecided, since the lowest states are too close to rank with confidence."]}, "run_times": {"this_property": ["Our DFT code, r²SCAN single point with density of states (20 atoms, 7×7×7 k-mesh, 13×13×13 k-mesh for the density of states, spin-polarised): 5.7 min on 16 vCPUs (AMD EPYC)."]}}